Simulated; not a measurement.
{"fragment": "CHC(C)OH", "formula": "C3H2O", "face": "Ir(211)", "about": "Part of a network of reactions for the thermal atomic layer deposition of Ir on itself. The slab was cut from the crystal at rev-vdW-DF2's lattice (a = 3.859 Å), and is 8.5 Å thick, with its lowest 50% of atoms held. It has (111) terraces three atoms wide, between (100) steps. In rev-vdW-DF2's tests of this slab with Cl, CO and an adatom, a finer k-mesh than the energies' moved an energy of adsorption by up to 0.008 eV (0.4%), a wider cell (where the site was the same) by 0.009 eV (0.5%), and more held layers by 0.02 eV (1.2%), where the percentages are of those energies' mean size.", "method": "Plane-wave PAW DFT. rev-vdW-DF2 made the structures and vibrations, from starts that learned potentials proposed, and r²SCAN+rVV10, optB88-vdW and RPBE are single points on those structures. optB88-vdW is close kin to rev-vdW-DF2, so their agreement shows little, and RPBE has no dispersion, so it binds large fragments too weakly. A star marks what is adsorbed. Each fragment is alone in its cell on a clean face, where a film that grows is crowded and rough. Energies are electronic, with no zero-point energy unless they say so. The slab is Ir72, with its lowest 36 atoms held, in a cell of 1.09 nm² by 25 Å, with a dipole correction. Its k-mesh is 2×2 shifted for structures and 3×3 shifted for energies, which are extrapolated from a Gaussian smearing of 0.2 eV. Each energy had a search for lower electronic states. rev-vdW-DF2's also tested for a magnet, and the other methods have spin only where it found one. Free molecules and solids were relaxed in rev-vdW-DF2 too, in cells and meshes of their own, and each method has one cutoff for them and the slab. Atoms count as bonded within 1.22 times the sum of their covalent radii plus 0.1 Å, and hollows of different stacking aren't told apart. Wavenumbers are with the slab held still, so by the reduced mass the stretch of a bond to one of its atoms is too low, by up to about half where that atom is much the lighter.", "search": "The learned potential PET-MAD relaxed 112 starts, which were made by docking it at random sites. It then tried 64 changes to the lowest. Another learned potential relaxed 144 more starts. DFT relaxed 2 of the proposed structures.", "known_errors": ["Against 9 binding energies of H, O and small molecules on Ru, Rh and Ir, derived from measurements, the mean absolute error was 0.33 eV (29% of the mean size) in rev-vdW-DF2, 0.49 (43%) in r²SCAN+rVV10, 0.33 (29%) in optB88-vdW and 0.29 (25%) in RPBE. In rev-vdW-DF2, all of them were too strong. RPBE's error is mostly that of NH₃ and two alkanes, which it binds too weakly or not at all. In rev-vdW-DF2, 7 differences between them of over 0.2 eV (0.61 on average) were 25% off, and 100% had the right sign. So rev-vdW-DF2 missed our pass mark (0.2 eV and 25%, with differences under 50% off and 85% right in sign). Trends between faces are barely tested. No measured case had a halogen, a precursor or a large ligand, or was on Mo or a compound.", "A random 75 early fragments were searched again, about three times as hard and from another seed. In rev-vdW-DF2 that found a state over 0.1 eV lower (3% of a mean formation energy) in 6 of them, by at most 0.8 eV. The larger ones among them had had about 50 to 65 starts on PET-MAD, where later ones have 112."], "first_starts_that_became_something_else_on_PET-MAD": {"cyclo[C(OH)CCH]*": 4, "CHCC* + OH*": 1, "CHCCOH*": 1, "CC(C)OH* + H*": 1, "others": 1}, "formation_energy_eV": {"reaction": "3 CH4(g) + H2O(g) → CHC(C)OH* + 6 H2(g)", "rev-vdW-DF2": 2.39, "r²SCAN+rVV10": 2.58, "optB88-vdW": 2.52, "RPBE": 3.75, "range": "1.36 eV, 48% of their mean size (0.19 eV without RPBE)", "signs": "agree"}, "in_rev-vdW-DF2": {"bonded": "C to 3 Ir; C to 2 Ir", "bonds_to_the_slab_Å": {"C1–Ir(s)": [1.97, 2.03, 2.05], "C3–Ir(s)": [2.08, 2.14]}, "own_bonds_Å": {"C1–C2": 1.44, "C2–C3": 1.42, "C3–H4": 1.1, "C2–O5": 1.33, "O5–H6": 0.99}, "bader_charge_e": -0.42, "bader_charges_e": {"C1": -0.37, "C2": 0.63, "C3": -0.25, "H4": 0.07, "O5": -1.07, "H6": 0.57}, "work_function_eV": {"clean": 5.53, "with_it": 5.21}, "d_band_centre_of_the_bonded_atoms_when_clean_eV": -2.1, "largest_move_of_a_slab_atom_Å": 0.12, "wavenumbers_cm-1": "47 196 302 316 412 416 605 643 651 683 812 996 1102 1184 1351 1414 3007 3406", "poses_and_their_eV_above_it_on_the_structures_mesh": [["C to 3 Ir; C to 2 Ir", 0.0], ["C to 3 Ir; C to 2 Ir", 0.69]], "structure_Å": "C1 0.00 0.00 0.12; C2 -0.55 -0.40 1.39; C3 -1.26 -1.63 1.49; H4 -1.56 -1.95 2.50; O5 -0.39 0.39 2.45; H6 0.11 1.19 2.16; Ir(s) -1.37 0.54 -1.31; Ir(s) 0.80 -1.24 -1.27; Ir(s) 1.16 1.42 -0.61; Ir(s) -0.73 -3.05 0.07; Ir(s) -2.84 -1.31 0.07"}, "run_times": ["a search for a fragment's poses with the learned potential PET-MAD (78 atoms): 590 s on 16 vCPUs (AMD EPYC).", "relaxations with a learned potential, and not DFT (78 atoms): 27 s on one shared H100.", "rev-vdW-DF2 relaxation of a slab, 3 runs (72 to 78 atoms): 37 to 357 s each on 16 vCPUs (AMD EPYC, Intel Xeon).", "rev-vdW-DF2 single point on a slab, with a search for lower electronic states, 3 runs (72 to 78 atoms): 23 to 564 s each on 16 vCPUs (AMD EPYC, Intel Xeon).", "r²SCAN+rVV10 single point on a slab, with a search for lower electronic states, 2 runs (72 to 78 atoms): 120 to 171 s each on 16 vCPUs (AMD EPYC).", "optB88-vdW single point on a slab, with a search for lower electronic states, 2 runs (72 to 78 atoms): 48 to 67 s each on 16 vCPUs (AMD EPYC).", "RPBE single point on a slab, with a search for lower electronic states, 2 runs (72 to 78 atoms): 37 to 66 s each on 16 vCPUs (AMD EPYC, Intel Xeon).", "rev-vdW-DF2 force constants of an adsorbate by finite differences in the DFT code (78 atoms): 2,969 s on 16 vCPUs (Intel Xeon)."]}